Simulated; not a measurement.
{"formula": "YNiC2", "space_group": "Amm2", "property": "sound speeds, the Debye temperature, and rough estimates of the thermal conductivity", "method": {"name": "Christoffel's equation for sound, starting from the crystal as relaxed in revPBE+D3", "program": "dft", "run_in": "revPBE+D3", "by_quantity": ["Debye temperature, longitudinal speed of sound, transverse speed of sound: revPBE+D3, from the elastic constants"], "in_general": "The elastic constants, from strained cells in the ground state's own method, give the speeds and the Debye temperature. Cahill's model gives the conductivity of a glass, and Slack's formula a rough one for the crystal, with no scattering calculated and the anharmonicity guessed from Poisson's ratio. In our test on 51 measured crystals, with r²SCAN's elastic constants, Slack's was typically off by a factor of 2.6, either way. The ground state's own program gives the stresses. Our own scripts fit the elastic constants to them, and apply the published formulas."}, "structure": {"cell": {"a": 3.528, "b": 4.49, "c": 5.967}, "sites": [["Y", "2a", 0, 0, 0], ["Ni", "2b", 0.5, 0, 0.3889], ["C", "4e", 0.5, 0.1529, 0.6993]], "relaxed_in": "revPBE+D3", "starting_structure": "a calculated one from the Materials Project"}, "values": {"longitudinal_sound_speed_of_a_polycrystal_in_km/s": 7.14, "shear_sound_speed_of_a_polycrystal_in_km/s": 4.2, "Debye_mean_of_the_sound_speeds_in_km/s": 4.61, "highest_sound_speed_in_any_direction_in_km/s": 8.29, "lowest_sound_speed_in_any_direction_in_km/s": 3.85, "acoustic_impedance_of_a_polycrystal_in_MRayl": 43.1, "Debye_temperature_from_the_elastic_constants_in_K": 603, "least_lattice_thermal_conductivity_at_300_K_by_Cahill's_model_in_W/(m_K)": 1.32, "lattice_thermal_conductivity_at_300_K_by_Slack's_formula_in_W/(m_K)": null}, "notes_on_the_results": {"notes": ["Sound, from the elastic constants by the DFT code's revPBE+D3: in a polycrystal 7.14 km/s lengthwise and 4.20 in shear, from a bulk modulus of 166 GPa, a shear modulus of 106 GPa and a density of 6.03 g/cm³. Its acoustic impedance is 43.1 MRayl.", "The three waves' speeds in km/s are 5.96, 4.07 and 3.89 along a; 8.22, 4.80 and 3.89 along b; 7.47, 4.80 and 4.07 along c. Over all directions they range from 3.85 to 8.29.", "Debye temperature: 603 K, from a mean speed of 4.61 km/s, which is over the single crystal's directions and weights the slowest waves most.", "Cahill's model gives 1.32 W/(m K) at 300 K for the conductivity that its lattice would have as a glass, which is roughly the least that it could have.", "In revPBE+D3 it is a metal, whose electrons carry and scatter heat, so Slack's estimate is left out."]}, "run_times": {"this_calculation": ["revPBE+D3 relaxation in a fixed cell for the elastic constants, 6 runs (4 atoms, 8,400 k-points): from 71 s (5 steps) to 2.1 min (6 steps) on 16 vCPUs, summing to 9.6 min."]}}